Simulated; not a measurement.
{"formula": "NaBiCdO4", "space_group": "Imma", "property": "orbital make-up of the electronic states", "method": {"name": "r²SCAN, with Löwdin's projections of the states", "program": "our DFT code", "known_error": "In our tests on 61 crystals, our DFT code and VASP agreed within 0.05 eV on a centre and 1 point on a share nine times in ten, but another choice of orbitals often changes a share by 10 to 60% of itself, and typically moves a centre by 0.1 eV, or by 0.3 for an early metal's d and 0.7 for a metal's p."}, "notes": ["Our DFT code projects the states on free atoms' orbitals, made orthogonal by Löwdin's method, and our own script averages over energy, so counts and shares are approximate.", "A shell's centre is the mean energy of the middle 80% of its filled states, over all its element's atoms, and its marks are the means around their 10% and 90% points. Its count includes its share of the bonds, so a formally empty shell has one too.", "What a shell has below the lowest energy that is counted, as in the 2s bands of N, O and F, is left out, so its count can be short.", "In our tests against measurement (in arXiv:1505.05245 and arXiv:2007.11150), r²SCAN put the d states of Zn and Cd 1.6 to 3.2 eV too high.", "Energies are from the valence-band top, and states are counted down to −12 eV, or −17 for Bi 6s and Cd 4d. A shell may have gaps between its marks, so its centre is a mean and needn't be a level. Weight in a distant band can pull a mark far out, and the centre too.", "The shares of the highest filled and the lowest empty state are means over any states that are degenerate with them. Those within 0.3 eV can differ, since a flatter band nearby can outweigh that state.", "The rest of the states lies in shells that aren't named, such as most elements' outer s, or in no orbital, as between the atoms. At the lowest empty state it is so large that the named shells are a poor description. Most metals' empty p shells aren't projected on, so their neighbours' counts and shares take in part of that weight.", "These states are calculated without spin–orbit coupling, which would split Bi 6p.", "The remaining notes are on the crystal's structure and ground state.", "The gap of an oxide of Zn, Cd, In or tetravalent Sn in r²SCAN is often half the real one."], "values": {"filled_shells": {"Bi 6s": {"electrons_per_atom": 1.0, "centre_eV": -8.83, "lower_mark_eV": -9.5, "upper_mark_eV": -7.9}, "Bi 6p": {"electrons_per_atom": 1.1, "centre_eV": -3.83, "lower_mark_eV": -5.3, "upper_mark_eV": -2.7}, "Cd 4d": {"electrons_per_atom": 9.9, "centre_eV": -6.26, "lower_mark_eV": -6.6, "upper_mark_eV": -4.7}, "O 2p": {"electrons_per_atom": 5.1, "centre_eV": -2.06, "lower_mark_eV": -4.9, "upper_mark_eV": -0.5}}, "shares_within_0.3_eV_of_the_valence_band_top_percent": {"O 2p": 89, "Cd 4d": 9, "the rest": 2}, "shares_within_0.3_eV_of_the_conduction_band_bottom_percent": {"O 2p": 45, "Bi 6s": 16, "Cd 4d": 1, "the rest": 38}, "shares_of_the_highest_filled_state_percent": {"O 2p": 88, "Cd 4d": 10, "the rest": 1}, "shares_of_the_lowest_empty_state_percent": {"O 2p": 41, "Bi 6s": 15, "Cd 4d": 1, "the rest": 43}}, "structure": {"cell": {"a": 6.602, "b": 6.674, "c": 9.599}, "sites": [["Na", "4e", 0, 0.25, 0.6106], ["Bi", "4c", 0.25, 0.25, 0.25], ["Cd", "4a", 0, 0, 0], ["O", "8h", 0, 0.036, 0.248], ["O", "8i", 0.2324, 0.25, 0.0366]], "relaxed_in": "r²SCAN", "starting_structure": "a calculated one from the Alexandria database"}, "ground_state": {"method": "r²SCAN", "program": "our DFT code", "energy_above_hull_meV_per_atom": 16, "magnetic_order": "none"}, "run_times": {"this_property": ["Our DFT code, r²SCAN single point with density of states (14 atoms, 6×6×6 k-mesh, 12×12×12 k-mesh for the density of states): 16 s on 16 vCPUs (AMD EPYC)."]}}